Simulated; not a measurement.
{"formula": "Sr2YbNbO6", "space_group": "P2_1/c", "property": "electric field gradients and quadrupole couplings", "method": {"name": "r²SCAN", "program": "dft", "known_error": "In our tests on 74 crystals, none a known magnet or with a U, 83 quadrupole couplings lay typically 10% from the measured ones, but small ones can be far off, and in four salts with nearly degenerate d orbitals Fe's Mössbauer splittings were mostly 1.6 to 3 times too large."}, "notes": ["The gradients are for atoms at rest. Vzz is the tensor's principal value of largest size. A coupling is the size of eQVzz/h, for the isotope's tabulated quadrupole moment Q (Stone, IAEA, INDC(NDS)-0833, 2021). A site's number counts its element's sites in the structure's order.", "Spin–orbit coupling is left out, which can move the gradients at and beside Yb. In our tests it moved some heavy elements' by next to nothing, and Bi's in Bi₂Se₃ by over half.", "The gradients are those of the magnetic state, whose order, uneven filling of the orbitals or slight distortion can give a site a gradient or an asymmetry that the structure's symmetry forbids. Where it makes a site's atoms differ, the largest is given. An NQR line leaves out the hyperfine field of that order, which would split it.", "The remaining notes are on the crystal's structure and ground state.", "r²SCAN binds trivalent Yb too weakly, by about 0.6 eV for each Yb atom beyond its usual error, and divalent YbCl₂ by 0.4, in our tests against measurement. It also puts Yb's filled 4f levels too high, which narrows the gap of a compound of divalent Yb or closes it.", "Beside the open 4f shell of trivalent Ce, Eu or Yb, the gap in r²SCAN usually opens at the 4f levels, and was 4 to 8 times too narrow in our tests on five oxides.", "With spin–orbit coupling a gap in r²SCAN is usually too narrow, so it needn't be nearer the real one than the gap without.", "r²SCAN can choose the wrong magnetic order, or give one to a crystal that really has none."], "caution": "The crystal's structure or ground state is in some doubt; see the notes after the results.", "values": {"sites": {"Sr": {"Vzz_1e21_V_per_m2": -4.52, "asymmetry": 0.31, "isotope": "87Sr", "quadrupole_coupling_size_MHz": 33.4, "highest_NQR_line_MHz": 5.52}, "Yb": {"Vzz_1e21_V_per_m2": null}, "Nb": {"Vzz_1e21_V_per_m2": 1.3, "asymmetry": 0.79, "Vzz_axis": "at 67° to its shortest bond (to O)", "isotope": "93Nb", "quadrupole_coupling_size_MHz": 10.1, "highest_NQR_line_MHz": 1.59}, "O1": {"Vzz_1e21_V_per_m2": 0.62, "asymmetry": 0.73, "isotope": "17O", "quadrupole_coupling_size_MHz": 0.382, "highest_NQR_line_MHz": 0.105}, "O2": {"Vzz_1e21_V_per_m2": 0.81, "asymmetry": 0.27, "isotope": "17O", "quadrupole_coupling_size_MHz": 0.499, "highest_NQR_line_MHz": 0.147}, "O3": {"Vzz_1e21_V_per_m2": -0.89, "asymmetry": 0.78, "isotope": "17O", "quadrupole_coupling_size_MHz": 0.552, "highest_NQR_line_MHz": 0.151}}}, "structure": {"cell": {"a": 5.787, "b": 5.833, "c": 10.012, "beta": 125.1}, "sites": [["Sr", "4e", 0.2572, 0.0334, 0.7498], ["Yb", "2a", 0, 0, 0], ["Nb", "2d", 0.5, 0, 0.5], ["O", "4e", 0.1865, 0.0221, 0.2631], ["O", "4e", 0.2659, 0.7023, 0.0385], ["O", "4e", 0.3433, 0.226, 0.0429]], "relaxed_in": "r²SCAN", "starting_structure": "a measured one from the Crystallography Open Database"}, "ground_state": {"method": "r²SCAN", "program": "dft", "energy_above_hull_meV_per_atom": 0, "magnetic_order": "antiferromagnetic"}, "notes_on_the_results": {"notes": ["In 10²¹ V/m², Vzz comes out as +1.39 (asymmetry 0.70) at Yb. That isn't given as a value, since the f shell may be partly filled, and this calculation can't be relied on for which of its orbitals are filled.", "By Löwdin's projections, Nb's d orbitals hold 3.03 electrons, and dxy + dx²−y² − (dxz + dyz)/2 − dz² is +0.01, with z along the axis of Vzz. These counts move charge from anions to cations, so they compare only between sites with like neighbours, and to about 0.03 electron. A positive imbalance makes Vzz more positive, but uneven p orbitals, which aren't counted, often outweigh it.", "The remaining notes are on the crystal's structure and ground state.", "The ground state's band edges weren't searched for again with spin–orbit coupling, so its gap with that may be too wide."]}, "run_times": {"this_property": ["r²SCAN single point with electric field gradients (40 atoms, 80 k-points, spin-polarised): 4.7 min on 16 vCPUs (AMD EPYC).", "r²SCAN single point (40 atoms, 80 k-points, spin-polarised): 6.8 min on 16 vCPUs (AMD EPYC).", "Together these used 3.1 vCPU-hours."]}}